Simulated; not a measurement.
{"formula": "LuRh2", "space_group": "Fd-3m", "property": "relaxed structure and ground state", "method": {"name": "r²SCAN", "program": "VASP 6.6.1", "in_general": "The crystal is relaxed with density functional theory in VASP, a plane-wave PAW code, using r²SCAN, a meta-GGA functional, with spin. DFT starts from a learned potential's guess (PET-MAD or PET-OMat) where that lies near the starting structure, and from the starting structure too where the guess goes far. A few collinear magnetic orders are tried wherever a moment survives, and the relaxation keeps the starting symmetry unless such an order lowers it. All this is at 0 K, for perfectly ordered crystals, without zero-point energy, spin–orbit coupling, a Hubbard U or long-range dispersion forces. VASP gives the energies, forces and stresses, and our own optimiser moves the atoms and the cell, with the stress corrected for the finite cutoff."}, "structure": {"origin_choice": 2, "cell": {"a": 7.421}, "sites": [["Lu", "8a", 0.125, 0.125, 0.125], ["Rh", "16d", 0.5, 0.5, 0.5]], "relaxed_in": "r²SCAN", "starting_structure": "a measured one from the Crystallography Open Database", "before_relaxation": {"space_group": "Fd-3m", "origin_choice": 2, "cell": {"a": 7.416}, "sites": [["Lu", "8a", 0.125, 0.125, 0.125], ["Rh", "16d", 0.5, 0.5, 0.5]]}}, "values": {"volume_Å3_per_atom": 17.03, "density_g_per_cm3": 12.38, "formation_energy_eV_per_atom": -0.784, "cohesive_energy_eV_per_atom": 5.83, "band_gap_eV": 0.0, "magnetic_order": "none"}, "measured": ["Measured at an unlisted temperature: a = 7.416 Å (Transactions of the Metallurgical Society of AIME 236, 1509, 1966; COD 1537888). The relaxed volume is 0.2% larger."], "notes_on_the_results": {"notes": ["Relaxed LuRh₂: space group Fd-3m, 6 atoms in the primitive cell, 17.03 Å³ per atom, 12.38 g/cm³", "Neighbours: Lu has 12 Rh at 3.08 Å and 4 Lu at 3.21 Å. Rh has 6 Rh at 2.62 Å and 6 Lu at 3.08 Å [icosahedron].", "Formation energy: −0.784 eV per atom, from hcp Lu (space group P6_3/mmc, ferromagnetic in r²SCAN, unlike the real metal; the moments lower it by about 25 meV per atom) and fcc Rh (space group Fm-3m).", "Cohesive energy: 5.83 eV per atom, from free atoms. The elements' own are Lu 4.31, Rh 5.42. These all leave out spin–orbit coupling, which usually lowers a free atom's energy more than a bound one's, and so would probably lower the crystal's cohesive energy.", "Magnetism: no moments. No lower state came from starting with parallel spins.", "Band gap (r²SCAN): none, so it is a metal. The density of states at the Fermi level, averaged over about 0.1 eV, is 0.51 per eV per atom."]}, "run_times": {"this_calculation": ["VASP, r²SCAN single point, 4 runs (6 atoms): from 1.8 min (6×6×6 k-mesh, light settings) to 3.6 min (6×6×6 k-mesh, spin-polarised, light settings) on 4 vCPUs (AMD EPYC), summing to 11 min.", "The learned potential PET-OMat, finite-difference Hessian to precondition DFT's relaxation (6 atoms): 13 s on 4 vCPUs (Intel Xeon).", "VASP, r²SCAN relaxation (6 atoms, 6×6×6 k-mesh, 2 steps): 4.6 min on 4 vCPUs (AMD EPYC).", "VASP, r²SCAN single point with band energies (6 atoms, 432 k-points, bands at 45 k-points): 5.3 min on 4 vCPUs (AMD EPYC).", "Together these used 83 vCPU-minutes."]}}